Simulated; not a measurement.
{"formula": "Ca2PtAu", "space_group": "Fm-3m", "property": "orbital make-up of the electronic states", "method": {"name": "r²SCAN, with Löwdin's projections of the states", "program": "our DFT code", "known_error": "In our tests on 61 crystals, our DFT code and VASP agreed within 0.05 eV on a centre and 1 point on a share nine times in ten, but another choice of orbitals often changes a share by 10 to 60% of itself, and typically moves a centre by 0.1 eV, or by 0.3 for an early metal's d and 0.7 for a metal's p."}, "notes": ["Our DFT code projects the states on free atoms' orbitals, made orthogonal by Löwdin's method, and our own script averages over energy, so counts and shares are approximate.", "A shell's centre is the mean energy of the middle 80% of its filled states, over all its element's atoms, and its marks are the means around their 10% and 90% points. Its count includes its share of the bonds, so a formally empty shell has one too.", "Energies are from the Fermi level, and states are counted down to −12 eV. A shell may have gaps between its marks, so its centre is a mean and needn't be a level. Weight in a distant band can pull a mark far out, and the centre too.", "Densities of states are of both spins, and are converged to about 5%, except beside narrow peaks and in dips. Those at the Fermi level are averaged over about 0.1 eV, so beside a steep edge they take in its tail.", "The rest of the states lies in shells that aren't named, such as most elements' outer s, or in no orbital, as between the atoms. Most metals' empty p shells aren't projected on, so their neighbours' counts and shares take in part of that weight.", "The empty d shell of Ca is projected on for the shares, and not for the counts.", "The d shell of Ca is wide enough to take in part of the neighbours' states, so its weight at the Fermi level can be too high.", "These states are calculated without spin–orbit coupling, which would split Au 5d and Pt 5d."], "caution": "The crystal's structure or ground state is in some doubt; see the notes after the results.", "values": {"filled_shells": {"Pt 5d": {"electrons_per_atom": 9.5, "centre_eV": -2.79, "lower_mark_eV": -3.6, "upper_mark_eV": -2.2}, "Au 5d": {"electrons_per_atom": 9.8, "centre_eV": -4.94, "lower_mark_eV": -5.2, "upper_mark_eV": -4.3}}, "states_at_the_fermi_level_per_eV_per_atom": 0.51, "mean_states_per_eV_per_atom_in_ranges_from_the_fermi_level": {"−1.5 to 0 eV": 0.2, "−0.3 to 0 eV": 0.34, "0 to 0.3 eV": 0.58, "0 to 1.5 eV": 0.54}, "shares_at_the_fermi_level_percent": {"Ca 3d": 53, "Pt 5d": 6, "Au 5d": 2, "the rest": 39}, "states_at_the_fermi_level_per_eV_per_atom_of_its_element": {"Ca 3d": 0.55, "Pt 5d": 0.12, "Au 5d": 0.033}}, "structure": {"cell": {"a": 7.073}, "sites": [["Ca", "8c", 0.25, 0.25, 0.25], ["Pt", "4a", 0, 0, 0], ["Au", "4b", 0.5, 0.5, 0.5]], "relaxed_in": "r²SCAN", "starting_structure": "a calculated one from the Alexandria database"}, "ground_state": {"method": "r²SCAN", "program": "our DFT code", "energy_above_hull_meV_per_atom": 45, "magnetic_order": "none"}, "notes_on_the_results": {"notes": ["Within 1.5 eV of the Fermi level the density of states, per eV and atom and averaged over about 0.1 eV, is highest (0.60) at +0.55 eV. Within 1.5 eV of the Fermi level it is lowest (0.14) at −1.00 eV.", "The remaining notes are on the crystal's structure and ground state.", "The crystal lies 45 meV per atom above another structure of this formula, one from Alexandria in space group P2_1/m."]}, "run_times": {"this_property": ["Our DFT code, r²SCAN single point with density of states, 2 runs (4 atoms, 9×9×9 k-mesh, 16×16×16 k-mesh for the density of states): 17 to 28 s each on 4 vCPUs (Intel Xeon).", "Of these, the runs added for the analysis of the shells (methods run: r²SCAN) used 68 vCPU-seconds.", "Of these, the runs added for the analysis of the Fermi level (methods run: r²SCAN) used 1.9 vCPU-minutes.", "A calculation may also rest on runs that weren't added for it."]}}